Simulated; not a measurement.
{"formula": "GdBiCuO4", "space_group": "I4mm", "property": "effective masses", "method": {"name": "r²SCAN+rVV10 without spin–orbit coupling or phonons, as the bare bands' conductivity masses, averaged over each edge's carriers at 300 K", "program": "The DFT code and BoltzTraP2 26.3.1", "known_error": "We have no test on magnets, whose masses depend strongly on the functional."}, "notes": ["A carrier's mass is the harmonic mean over directions.", "The distance to the next band is the least at one k-point, among the states within 0.1 eV of the edge.", "The moments are held in their order, which a real crystal may have lost at 300 K. Another order, even of nearly the same energy, can halve or double a heavy mass.", "Values are capped at 50 mₑ. A heavier mass is only rough, and the interpolation's noise can make it far too light.", "The remaining notes are on the crystal's structure and ground state.", "r²SCAN binds monovalent Cu in oxides too weakly against divalent Cu and the metal, by about 0.1 eV for each Cu atom in our test against measurement. So it makes Cu₂O unstable against CuO and Cu, though the real one is stable.", "Without a U, the gap in r²SCAN+rVV10 of a compound with moments on an open d shell can be several times too narrow.", "r²SCAN+rVV10 can choose the wrong magnetic order, or give one to a crystal that really has none."], "caution": "Some of these results are doubtful; see the notes after them.", "structure": {"cell": {"a": 3.877, "c": 12.405}, "sites": [["Gd", "2a", 0, 0, 0], ["Bi", "2a", 0, 0, 0.2991], ["Cu", "2a", 0, 0, 0.6309], ["O", "4b", 0, 0.5, 0.1205], ["O", "4b", 0, 0.5, 0.3903]], "relaxed_in": "r²SCAN+rVV10", "starting_structure": "a calculated one, made by putting other elements into a structure from the Materials Project or the Crystallography Open Database and relaxing it with the learned potential PET-OMat"}, "values": {"electron_mass_mₑ": 0.82, "electron_masses_by_direction_mₑ": {"in the ab plane": 0.55, "along c": "over 50"}, "electron_density_of_states_mass_mₑ": 2.3, "effective_density_of_conduction_states_at_300_K_per_cm3": 8.9e+19, "distance_to_the_next_conduction_band_of_its_spin_eV": 3.01, "hole_mass_mₑ": 0.54, "hole_masses_by_direction_mₑ": {"in the ab plane": 0.36, "along c": "over 50"}, "hole_density_of_states_mass_mₑ": 2.7, "effective_density_of_valence_states_at_300_K_per_cm3": 1.1e+20, "distance_to_the_next_valence_band_of_its_spin_eV": 0.74}, "ground_state": {"method": "r²SCAN+rVV10", "program": "dft", "energy_above_hull_meV_per_atom": 26, "magnetic_order": "antiferromagnetic"}, "notes_on_the_results": {"notes": ["Electrons: 0.55 mₑ in the ab plane and 800 along c, with a harmonic mean of 0.82. Their density-of-states mass, with all bands and valleys, is 2.32 mₑ. At the edge's own wavevector, the next band of its spin lies 3.15 eV higher. Among the states within 0.1 eV of the edge, that vertical distance falls to about 3.01 eV.", "Holes: 0.36 mₑ in the ab plane and 16000 along c, with a harmonic mean of 0.54. Their density-of-states mass, with all bands and valleys, is 2.69 mₑ. At the edge's own wavevector, the next band of its spin lies 0.99 eV lower. Among the states within 0.1 eV of the edge, that vertical distance falls to about 0.74 eV.", "The gap of these bands, 0.26 eV, is well under HSE06's, 2.45, but HSE06 can overstate the gaps of such compounds, so either may be the nearer.", "The magnetic cell is twice as large as the crystal's primitive cell. That folds the bands, so the next band can be the same one, brought from another wavevector."]}, "run_times": {"this_property": ["r²SCAN+rVV10 single point with band energies, 7 runs (14 atoms, 256 k-points, spin-polarised): from 63 s (bands at 62 k-points) to 2.9 min (bands at 320 k-points) on 16 vCPUs (Intel Xeon), summing to 14 min.", "BoltzTraP2, band interpolation and Boltzmann transport (14 atoms, 4 bands, 763 irreducible k-points): 17 s on 4 vCPUs (AMD EPYC).", "Together these used 3.6 vCPU-hours."]}}